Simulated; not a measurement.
{"material": "Hf0.5Zr0.5O2 with La on 9.38% of the cation sites and V on 9.38% of the cation sites, stress-free", "series": ["Hf0.5Zr0.5O2 with 3 X on cation sites and 3 V on cation sites, in a cell of 32 formula units, stress-free: the element X changes", "Hf0.5Zr0.5O2 with n La on cation sites and n V on cation sites, in a cell of 32 formula units, stress-free: the number n changes", "Fluorite oxides with 3 La on cation sites and 3 V on cation sites, in a cell of 32 formula units, stress-free: the host changes"], "method": "Plane-wave PAW DFT in our DFT code, with static nuclei, in a neutral periodic cell of 32 formula units, Hf13Zr13La3V3O64. Structures were searched with the learned potential PET-MAD, which also proposed the steps, and relaxed on r²SCAN+rVV10's forces at the k-point (¼, ¼, ¼). Values in r²SCAN, PBEsol and LDA are each relaxed again in that functional, on its own lattice, and HSE06's are single points on the r²SCAN+rVV10 structures. Energies, gaps and charges are taken on four k-points that include Γ, after a search for lower electronic states, which also tries spin in the main method, and in the others if the gap is narrow. A gap is between the last filled and the first empty level there, a defect's included. The smooth cutoff is centred at 570 eV, or 510 eV in HSE06. The cell's edges are free and its angles held. The polar phase's long axis is a, its polar and spacer layers alternate along b, and its polar axis is c. Space groups are those of the pure oxides. The starting state was tested for a plateau by relaxing its atoms further, towards 0.001 eV/Å, and then its cell if they moved, and any fall of over 0.5 meV per formula unit was kept. The reversed states and any minimum on a route weren't tested so. The cations are in one fixed quasi-random arrangement. Coordinations are Hoppe's effective ones, with their weighted bond lengths. The dopants' and vacancies' sites aren't searched again in the reversed state, so it can differ in energy. Uniform reversal is a climbing elastic band on which the rows of anions along c are held in step, as is the ions' net shift along a and b. The atoms are otherwise free. A barrier is its top over the starting state. That top wasn't tested for a second unstable direction, so a lower way may lie beside it. The polarisation is half the charge that a reversal moves along c, by Berry phases. Those phases, and the images' and the reversed state's energies, are at (¼, ¼, ¼). The steepest slope is the field along c at which the band's own path would run downhill throughout. Nothing is relaxed in a field, so it only estimates the intrinsic coercive field. Real films switch by nuclei and moving walls, at lower fields. The free path holds no atoms, and its barrier depends on the cell's size. It was searched with PET-MAD, on which its way between the saddles rests. The other methods have only the saddle that is highest in the main one.", "known_errors": ["The checks against measurements give mean differences, for r²SCAN+rVV10 unless another method is named. Our marks were set beforehand. A value's is in brackets, and changes between compositions or stresses have to be within 50% of their size, with 80% going the right way.", "The polarisation by the tetragonal route, against spontaneous ones inferred from Y-doped HfO2 films: 12% off on 3 values (mark 20%). This met our marks.", "That polarisation, against √3 times the remanent one of (111) HfO2 films with Ce, Y or Zr: 2.1 times as large on 5 values (mark 20%); the changes are 46% off; 2 of 2 go the right way. This missed our marks. A remanent value counts only the part of a film that is polar and switches.", "The steepest slope of a uniform reversal's energy against its polarisation, on the route where it's least, against the coercive fields along c of (111) HfO2 films with Ce, Y or Zr: 7.7 times as large on 5 values (mark 50%). This missed our marks. Films switch by nuclei and moving walls.", "Barriers have no measured values. Other dopants weren't checked, nor the effects of vacancies or strain.", "VASP's r²SCAN+rVV10 differs by 4% on 22 barriers (of 74 meV per formula unit on average).", "In undoped crystals, on 24 barriers (of 106 meV per formula unit on average), the differences from the RPA are 5% for r²SCAN+rVV10, 7% for r²SCAN, 5% for PBEsol, 9% for LDA and 12% for HSE06.", "The free path is searched twice, the second time harder, and the lower sound one is kept. ", "Our DFT code warns that the Berry phases' mesh is coarse, but 2×2×4 k-points changed 15 polarisations by 0.3% at most.", "Another quasi-random arrangement of the dopants changed 48 uniform barriers by 11% on average, and 37 meV per formula unit at most."], "doubts": ["Some of these results are doubtful; see the notes after them."], "starting_state": {"r²SCAN+rVV10": {"a_b_c_A": [5.384, 5.069, 5.117], "volume_per_cation_site_A3": 34.91, "by_element": {"La": {"coordination": 6.8, "bond_A": 2.387, "bader_charge_e": 2.15}, "Hf": {"coordination": 6.1, "bond_A": 2.111, "bader_charge_e": 2.72}, "Zr": {"coordination": 6.3, "bond_A": 2.133, "bader_charge_e": 2.68}, "V": {"coordination": 4.4, "bond_A": 1.804, "bader_charge_e": 2.34}, "O": {"coordination": 2.9, "bond_A": 2.078, "bader_charge_e": -1.31}}, "mean_anion_shifts_from_fluorite_A": {"tetragonal_along_a": 0.395, "polar_along_c": 0.171, "antipolar_along_c": 0.241}}, "gap_eV": {"r²SCAN+rVV10": 2.38, "HSE06": 3.56}}, "uniform_reversal": {"by the tetragonal structure": {"motion": "The threefold oxygens go back through their fluorite sites, and the same layers end polar.", "barrier_meV_per_formula_unit": {"r²SCAN+rVV10": 43.4, "r²SCAN": 52.3, "PBEsol": 40.9, "LDA": 34.5, "HSE06": 51.2}, "polarisation_uC_per_cm2": {"r²SCAN+rVV10": 33.3, "r²SCAN": 29.2, "PBEsol": 34.0, "LDA": 38.8}, "steepest_slope_as_a_field_there_and_back_MV_per_cm": {"PBEsol": [15.9, 6.2], "LDA": [14.7, 6.8]}, "reversed_state's_energy_meV_per_formula_unit": {"r²SCAN+rVV10": 20.6, "r²SCAN": 20.2, "PBEsol": 19.4, "LDA": 21.0}, "no_field": "In r²SCAN+rVV10 and r²SCAN the band takes another way, or is too irregular for one.", "r²SCAN+rVV10": {"band": "It began as a straight one by the undistorted tetragonal structure, since a band by way of the relaxed tetragonal minimum was higher.", "anions'_mean_travel_against_the_cations_A": 0.377, "effective_charge_of_an_anion_over_that_travel_e": -1.93, "images": {"charge_switched_uC_per_cm2": [0.0, 4.2, 8.3, 12.1, 14.8, 17.0, 20.4, 24.5, 27.5, 28.9, 34.7, 38.7, 36.6, 35.8, 36.9, 37.7, 43.4, 48.8, 54.0, 59.0, 63.0, 66.6], "energy_meV_per_formula_unit": [0.0, 2.9, 9.3, 18.0, 28.4, 35.0, 38.6, 41.0, 41.2, 41.2, 36.2, 30.0, 32.7, 40.5, 43.1, 43.2, 42.7, 39.6, 34.4, 28.5, 23.4, 20.6], "largest_force_left_eV_per_A": 0.07}}, "top": {"r²SCAN+rVV10": {"a_b_c_A": [5.28, 5.115, 5.101], "volume_per_cation_site_A3": 34.44, "by_element": {"La": {"coordination": 7.1, "bond_A": 2.386, "bader_charge_e": 2.15}, "Hf": {"coordination": 6.3, "bond_A": 2.126, "bader_charge_e": 2.73}, "Zr": {"coordination": 6.3, "bond_A": 2.142, "bader_charge_e": 2.69}, "V": {"coordination": 4.2, "bond_A": 1.793, "bader_charge_e": 2.34}, "O": {"coordination": 2.9, "bond_A": 2.086, "bader_charge_e": -1.31}}, "mean_anion_shifts_from_fluorite_A": {"tetragonal_along_a": 0.307, "polar_along_c": -0.032, "antipolar_along_c": -0.083}}, "gap_eV": {"r²SCAN+rVV10": 2.34, "HSE06": 3.5}}}, "with the layers changing roles": {"motion": "The spacer layers turn polar as the polar ones turn into spacers. Halfway is the Pbcn structure, or the tetragonal one where the antipolar shift vanishes.", "barrier_meV_per_formula_unit": {"r²SCAN+rVV10": 40.4, "r²SCAN": 35.5, "HSE06": 35.5}, "polarisation_uC_per_cm2": {"r²SCAN+rVV10": 41.3, "r²SCAN": 37.1, "PBEsol": 42.0, "LDA": 46.6}, "steepest_slope_as_a_field_there_and_back_MV_per_cm": {"r²SCAN+rVV10": [6.2, 6.3], "r²SCAN": [7.0, 5.7], "PBEsol": [5.8, 5.9], "LDA": [5.7, 8.6]}, "reversed_state's_energy_meV_per_formula_unit": {"r²SCAN+rVV10": 13.4, "r²SCAN": 20.5, "PBEsol": 13.2, "LDA": 6.1}, "antipolar_shift_near_halfway_A": {"r²SCAN+rVV10": 0.15, "r²SCAN": 0.22, "PBEsol": 0.14, "LDA": 0.1}, "r²SCAN+rVV10": {"anions'_mean_travel_against_the_cations_A": 0.457, "effective_charge_of_an_anion_over_that_travel_e": -1.97, "images": {"charge_switched_uC_per_cm2": [0.0, 0.2, 1.5, 1.1, 0.7, 2.8, 5.9, 23.0, 43.0, 43.0, 60.6, 73.5, 82.6], "energy_meV_per_formula_unit": [0.0, 0.0, 0.6, 0.2, 0.2, 1.8, 5.9, 25.2, 40.2, 40.2, 31.7, 20.4, 13.4], "largest_force_left_eV_per_A": 0.08}}, "top": {"r²SCAN+rVV10": {"a_b_c_A": [5.393, 5.088, 5.121], "volume_per_cation_site_A3": 35.14, "by_element": {"La": {"coordination": 6.7, "bond_A": 2.377, "bader_charge_e": 2.15}, "Hf": {"coordination": 6.0, "bond_A": 2.109, "bader_charge_e": 2.73}, "Zr": {"coordination": 5.7, "bond_A": 2.106, "bader_charge_e": 2.68}, "V": {"coordination": 4.4, "bond_A": 1.808, "bader_charge_e": 2.35}, "O": {"coordination": 2.7, "bond_A": 2.067, "bader_charge_e": -1.31}}, "mean_anion_shifts_from_fluorite_A": {"tetragonal_along_a": 0.396, "polar_along_c": -0.071, "antipolar_along_c": 0.175}}, "gap_eV": {"r²SCAN+rVV10": 2.45, "HSE06": 3.61}}}, "across the cation planes": {"motion": "The threefold oxygens go on through a plane of cations, by the Pbcm structure. That moves charge the opposite way to the other two routes.", "barrier_meV_per_formula_unit": {"r²SCAN+rVV10": 104.2, "r²SCAN": 125.4, "PBEsol": 104.4, "LDA": 91.5, "HSE06": 146.7}, "polarisation_uC_per_cm2": {"r²SCAN+rVV10": 84.9, "r²SCAN": 88.5, "PBEsol": 84.6, "LDA": 79.1}, "steepest_slope_as_a_field_there_and_back_MV_per_cm": {"r²SCAN+rVV10": [18.9, 13.0], "r²SCAN": [14.7, 15.9], "PBEsol": [18.4, 13.2], "LDA": [18.2, 14.4]}, "reversed_state's_energy_meV_per_formula_unit": {"r²SCAN+rVV10": 23.2, "r²SCAN": 23.9, "PBEsol": 21.4, "LDA": 16.6}, "r²SCAN+rVV10": {"anions'_mean_travel_against_the_cations_A": 0.899, "effective_charge_of_an_anion_over_that_travel_e": -2.06, "images": {"charge_switched_uC_per_cm2": [0.0, 7.7, 17.7, 29.4, 41.8, 54.7, 64.8, 83.1, 94.8, 110.7, 123.2, 135.0, 147.3, 160.4, 169.8], "energy_meV_per_formula_unit": [0.0, 6.2, 21.9, 58.0, 85.8, 95.4, 101.4, 103.9, 102.9, 94.1, 83.3, 72.0, 57.1, 27.5, 23.2], "largest_force_left_eV_per_A": 0.08}}, "top": {"r²SCAN+rVV10": {"a_b_c_A": [5.274, 4.994, 5.095], "volume_per_cation_site_A3": 33.54, "by_element": {"La": {"coordination": 6.8, "bond_A": 2.398, "bader_charge_e": 2.14}, "Hf": {"coordination": 6.4, "bond_A": 2.126, "bader_charge_e": 2.71}, "Zr": {"coordination": 6.2, "bond_A": 2.135, "bader_charge_e": 2.67}, "V": {"coordination": 4.8, "bond_A": 1.845, "bader_charge_e": 2.33}, "O": {"coordination": 2.9, "bond_A": 2.085, "bader_charge_e": -1.3}}, "mean_anion_shifts_from_fluorite_A": {"tetragonal_along_a": 0.366, "polar_along_c": 0.611, "antipolar_along_c": 0.614}}, "gap_eV": {"r²SCAN+rVV10": 2.01, "HSE06": 3.18}}}}, "easiest_uniform_route": {"r²SCAN+rVV10": "with the layers changing roles", "r²SCAN": "with the layers changing roles", "PBEsol": "with the layers changing roles or by the tetragonal structure (within 2 meV)", "LDA": "by the tetragonal structure", "HSE06": "with the layers changing roles"}, "lowest_free_path_found": {"search": "PET-MAD relaxed 14 paths, towards 3 reversed states. The one that was kept, by its r²SCAN+rVV10 top, began as the route with the layers changing roles, taken as a moving front. It has 3 high summits in PET-MAD, of which r²SCAN+rVV10 refined 1.", "barrier_meV_per_formula_unit": {"r²SCAN+rVV10": 23.1, "r²SCAN": 22.5, "PBEsol": 22.0, "LDA": 24.4, "HSE06": 20.6}, "r²SCAN+rVV10": {"barrier_eV_per_cell": 0.74, "barrier_over_the_lowest_uniform_one": 0.57, "rows_of_oxygen_at_the_top": {"under a fifth of the way": 1, "on their way": 9, "over four fifths of the way": 6}}, "top": {"r²SCAN+rVV10": {"a_b_c_A": [5.359, 5.094, 5.128], "volume_per_cation_site_A3": 35.0, "by_element": {"La": {"coordination": 6.6, "bond_A": 2.381, "bader_charge_e": 2.15}, "Hf": {"coordination": 6.3, "bond_A": 2.12, "bader_charge_e": 2.73}, "Zr": {"coordination": 5.8, "bond_A": 2.109, "bader_charge_e": 2.68}, "V": {"coordination": 4.3, "bond_A": 1.8, "bader_charge_e": 2.35}, "O": {"coordination": 2.8, "bond_A": 2.072, "bader_charge_e": -1.31}}, "mean_anion_shifts_from_fluorite_A": {"tetragonal_along_a": 0.402, "polar_along_c": -0.142, "antipolar_along_c": 0.176}}, "gap_eV": {"r²SCAN+rVV10": 2.37, "HSE06": 3.53}}}, "changes": {"from": "Hf0.5Zr0.5O2, stress-free", "the barrier to uniform reversal by the tetragonal structure, in meV per formula unit": {"r²SCAN+rVV10": -18.8, "r²SCAN": -8.8, "PBEsol": -18.3, "LDA": -22.4, "HSE06": -8.2, "methods_agree_on_the_sign": "yes"}, "the barrier to uniform reversal with the layers changing roles, in meV per formula unit": "Not compared, as the two cases' bands pass by different structures halfway.", "the barrier to uniform reversal across the cation planes, in meV per formula unit": {"r²SCAN+rVV10": -44.0, "r²SCAN": -36.4, "PBEsol": -48.0, "LDA": -56.8, "HSE06": -34.8, "methods_agree_on_the_sign": "yes"}, "the barrier on the lowest free path found, in meV per formula unit": {"methods_agree_on_the_sign": "yes", "note": "The two paths lead to different reversed states, by different routes, which the methods can rank differently."}, "the polarisation that reverses by the tetragonal structure, in μC/cm²": {"r²SCAN+rVV10": -20.5, "r²SCAN": -22.8, "PBEsol": -20.5, "LDA": -17.9, "methods_agree_on_the_sign": "yes"}, "the polarisation that reverses across the cation planes, in μC/cm²": {"r²SCAN+rVV10": 17.6, "r²SCAN": 20.0, "PBEsol": 17.6, "LDA": 12.4, "methods_agree_on_the_sign": "yes"}}, "r²SCAN+rVV10_structure_at_the_top_with_the_layers_changing_roles": {"cell_A": [[10.787, 0.0, 0.0], [0.0, 10.177, 0.0], [0.0, 0.0, 10.242]], "fractional_positions": {"La": "0.0006 0.0135 0.0214; 0.4943 0.2429 0.2616; 0.5019 0.4980 0.5122", "Hf": "0.0090 0.9885 0.5208; 0.9894 0.2555 0.7712; 0.0239 0.4826 0.5202; 0.9995 0.7501 0.2587; 0.2683 0.2492 0.5255; 0.2565 0.7526 0.5186; 0.4914 0.2614 0.7685; 0.5196 0.5192 0.0043; 0.4993 0.7584 0.2500; 0.7546 0.0029 0.7668; 0.7511 0.2670 0.0186; 0.7683 0.2461 0.5258; 0.7681 0.7660 0.0136", "Zr": "0.9973 0.2509 0.2806; 0.0042 0.5061 0.0166; 0.9831 0.7462 0.7612; 0.2341 0.9988 0.2682; 0.2411 0.0010 0.7647; 0.2572 0.2440 0.0013; 0.2426 0.5030 0.7757; 0.2618 0.7593 0.0273; 0.5213 0.0069 0.0076; 0.4969 0.9884 0.5226; 0.7346 0.9911 0.2778; 0.7516 0.4981 0.7529; 0.7744 0.7402 0.5062", "V": "0.2149 0.4920 0.2590; 0.4729 0.7587 0.7652; 0.7146 0.4997 0.2597", "O": "0.1601 0.1448 0.1431; 0.0806 0.0995 0.3709; 0.1595 0.1011 0.6134; 0.1142 0.1469 0.8719; 0.0685 0.4040 0.1702; 0.1563 0.3703 0.3915; 0.1108 0.3572 0.6501; 0.1538 0.3931 0.9140; 0.1667 0.6163 0.1316; 0.0620 0.6031 0.3662; 0.1702 0.6013 0.6120; 0.0833 0.6205 0.8661; 0.1157 0.8679 0.1584; 0.1524 0.8677 0.4043; 0.0968 0.8615 0.6494; 0.1657 0.8849 0.9035; 0.3989 0.1345 0.0970; 0.3368 0.0936 0.4006; 0.4213 0.1440 0.6244; 0.3490 0.1399 0.8593; 0.3085 0.4000 0.1588; 0.3885 0.3462 0.4127; 0.3513 0.3799 0.6587; 0.4047 0.3885 0.9023; 0.4194 0.6532 0.1044; 0.2998 0.5989 0.3598; 0.4052 0.6606 0.6423; 0.3276 0.6491 0.8720; 0.3571 0.8864 0.1532; 0.4104 0.8303 0.4097; 0.3385 0.8934 0.6351; 0.4154 0.8797 0.8851; 0.6637 0.1224 0.1242; 0.5869 0.0792 0.3753; 0.6690 0.0911 0.6123; 0.6014 0.1440 0.8777; 0.5943 0.3935 0.1331; 0.6801 0.3756 0.3833; 0.6229 0.3496 0.6500; 0.6559 0.4074 0.8972; 0.6669 0.6285 0.1006; 0.5702 0.5892 0.3178; 0.6771 0.6103 0.6086; 0.5690 0.6529 0.8478; 0.6031 0.8829 0.1453; 0.6534 0.8420 0.3937; 0.5728 0.8583 0.6730; 0.6679 0.9029 0.9092; 0.8981 0.1926 0.1268; 0.8369 0.1217 0.3833; 0.9131 0.1292 0.6346; 0.8424 0.1450 0.8764; 0.8190 0.4285 0.1506; 0.9158 0.3543 0.4232; 0.8641 0.3747 0.6541; 0.9021 0.3816 0.9032; 0.9274 0.6686 0.0977; 0.8099 0.6136 0.3405; 0.9188 0.6265 0.6122; 0.8282 0.6415 0.8650; 0.8495 0.8907 0.1501; 0.9082 0.8605 0.3954; 0.8440 0.8771 0.6346; 0.8976 0.8809 0.8751"}}, "notes_on_the_results": {"doubts": ["The cell that is listed as the polar phase is strongly distorted, and lies 30% of the way to the tetragonal phase. The other energies count from it.", "A force of 0.06 eV/Å is left in the top of the route with the layers changing roles.", "In r²SCAN+rVV10 the band with the layers changing roles turns sharply at its highest image, which thus wasn't climbing when the band ended. So that barrier is only that image's height, and may be no saddle's."]}, "run_times": ["tighter r²SCAN+rVV10 relaxations of the phases in our DFT code, 9 runs (96 atoms): 71 to 102 s each on 8 vCPUs (AMD EPYC 9755).", "one route's r²SCAN+rVV10 relaxations and elastic bands in our DFT code, with starts and steps from PET-MAD, 4 runs (96 atoms): 1,007 to 2,162 s each on 8 vCPUs (AMD EPYC 9755).", "a search for paths with PET-MAD, and its r²SCAN+rVV10 saddles in our DFT code, 2 runs (96 atoms): 1,393 to 2,712 s each on 16 vCPUs (AMD EPYC 9755).", "r²SCAN+rVV10 single points in our DFT code, with a search for lower electronic states and Bader charges (96 atoms): 2,675 s on 8 vCPUs (AMD EPYC 9755).", "the phases, bands and saddle relaxed again in r²SCAN, in our DFT code, with steps from PET-MAD (96 atoms): 8,327 s on 8 vCPUs (AMD EPYC 9755).", "tighter r²SCAN relaxations of the phases in our DFT code (96 atoms): 288 s on 8 vCPUs (AMD EPYC 9755).", "r²SCAN single points in our DFT code, with a search for lower electronic states (96 atoms): 1,000 s on 8 vCPUs (AMD EPYC 9755).", "the phases, bands and saddle relaxed again in PBEsol, in our DFT code, with steps from PET-MAD (96 atoms): 2,736 s on 8 vCPUs (AMD EPYC 9755).", "tighter PBEsol relaxations of the phases in our DFT code (96 atoms): 245 s on 8 vCPUs (AMD EPYC 9755).", "PBEsol single points in our DFT code, with a search for lower electronic states (96 atoms): 242 s on 8 vCPUs (AMD EPYC 9755).", "the phases, bands and saddle relaxed again in LDA, in our DFT code, with steps from PET-MAD (96 atoms): 2,960 s on 8 vCPUs (AMD EPYC 9755).", "tighter LDA relaxations of the phases in our DFT code (96 atoms): 169 s on 8 vCPUs (AMD EPYC 9755).", "LDA single points in our DFT code, with a search for lower electronic states (96 atoms): 191 s on 8 vCPUs (AMD EPYC 9755).", "HSE06 single points in our DFT code, with a search for lower electronic states (96 atoms): 75 s on one H100.", "r²SCAN+rVV10 single points in our DFT code, with a search for lower electronic states and Berry phases (96 atoms): 3,719 s on 8 vCPUs (AMD EPYC 9755).", "r²SCAN single points in our DFT code, with a search for lower electronic states and Berry phases (96 atoms): 3,960 s on 8 vCPUs (AMD EPYC 9755).", "PBEsol single points in our DFT code, with a search for lower electronic states and Berry phases (96 atoms): 942 s on 8 vCPUs (AMD EPYC 9755).", "LDA single points in our DFT code, with a search for lower electronic states and Berry phases (96 atoms): 744 s on 8 vCPUs (AMD EPYC 9755)."]}